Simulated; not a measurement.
{"formula": "RbLuCoO3", "space_group": "Cmcm", "property": "band gap", "method": {"name": "HSE06, without phonons or spin–orbit coupling", "program": "dft", "known_error": "In our tests on 44 magnetic insulators of 3d metals, HSE06 missed the measured gap, mostly an edge of absorption, by 0.7 eV on average, and was usually too wide."}, "notes": ["Whether the gap is direct is judged in the zone of the magnetic cell, which is twice as large as the crystal's primitive cell and folds its bands.", "Excitations within a partly filled d shell can absorb light far below this gap.", "The remaining notes are on the crystal's structure and ground state.", "r²SCAN+U can choose the wrong magnetic order, or give one to a crystal that really has none."], "values": {"band_gap_eV": 3.58, "gap_type": "direct", "least_direct_gap_eV": 3.58, "sizes_of_the_largest_moments_within_atomic_spheres_μB": {"Co": 2.4}}, "structure": {"cell": {"a": 3.468, "b": 12.748, "c": 8.961}, "sites": [["Rb", "4c", 0, 0.28, 0.25], ["Lu", "4a", 0, 0, 0], ["Co", "4c", 0, 0.5538, 0.25], ["O", "4c", 0, 0.97, 0.25], ["O", "8f", 0, 0.3935, 0.5496]], "relaxed_in": "r²SCAN+U (U = 2.3 eV on Co)", "starting_structure": "a calculated one from the Open Quantum Materials Database"}, "ground_state": {"method": "r²SCAN+U", "program": "dft", "energy_above_hull_meV_per_atom": 68, "band_gap_eV": 2.49, "magnetic_order": "antiferromagnetic"}, "run_times": {"this_property": ["HSE06 single point with band energies (24 atoms, 20 k-points, bands at 8 k-points, spin-polarised): 57 s on 16 vCPUs (Intel Xeon)."]}}